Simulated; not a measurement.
{"formula": "SrCr2O4", "space_group": "Pmmn", "property": "altermagnetism and spin splitting", "method": {"name": "r²SCAN+U (U = 1 eV on Cr)", "program": "dft", "known_error": "Its classing of a given order agreed with a second analysis for all 137 antiferromagnets in our tests, and r²SCAN overstated the largest splitting by 40% in the one metal that we set against photoemission (Yang et al., arXiv:2405.12575)."}, "notes": ["These values belong to the calculated collinear order, which may well not be the real one, and another order would have others.", "A mean splitting is over a k-mesh with points where symmetry allows no splitting, which in our tests made it typically 5% too low, and can hide most of a small one.", "The remaining notes are on the crystal's structure and ground state.", "In our tests on oxides, the gap in r²SCAN with a U missed measured ones by 0.5 eV on average, and was about as often too wide as too narrow.", "r²SCAN+U can choose the wrong magnetic order, or give one to a crystal that really has none."], "caution": "The crystal's structure or ground state is in some doubt; see the notes after the results.", "values": {"is_altermagnet": true, "largest_spin_moment_within_a_sphere_μB": 2.41, "wave_type": "d", "mean_splitting_in_the_top_1_eV_of_filled_states_eV": 0.01, "mean_splitting_in_the_bottom_1_eV_of_empty_states_eV": 0.012, "largest_splitting_in_those_filled_states_eV": 0.056, "is_clearly_below_other_sorts_of_order": false, "best_other_order_less_best_altermagnet_meV_per_magnetic_atom": null}, "structure": {"origin_choice": 2, "cell": {"a": 5.88, "b": 11.648, "c": 5.133}, "sites": [["Sr", "2a", 0.25, 0.25, 0.1387], ["Sr", "2b", 0.25, 0.75, 0.4557], ["Cr", "4c", 0, 0, 0], ["Cr", "4e", 0.25, 0.0068, 0.5036], ["O", "4e", 0.25, 0.0915, 0.8346], ["O", "4e", 0.25, 0.5849, 0.1731], ["O", "8g", 0.003, 0.594, 0.6662]], "relaxed_in": "r²SCAN+U (U = 1 eV on Cr)", "starting_structure": "a measured one from the Crystallography Open Database"}, "ground_state": {"method": "r²SCAN+U", "program": "dft", "energy_above_hull_meV_per_atom": 0, "magnetic_order": "antiferromagnetic"}, "notes_on_the_results": {"notes": ["In the calculated order, spins are opposed in all of the Cr1–Cr1 pairs at 2.94 Å and in half of the Cr1–Cr2 pairs at 2.94 Å. An element's sites are numbered as they come in the structure. The real crystal's pattern can be another.", "It is an altermagnet, of d-wave type. No translation or inversion takes one spin's atoms to the other's, but a twofold rotation does. So the two spins' bands are split, with a sign that changes across two surfaces through Γ. Of the orders that were searched, the best that isn't an altermagnet came out no higher than it. That compares the best order of each sort on the structure and k-points of the search's rougher runs, and so leaves out what each gains by relaxing. Some planes of its magnetic atoms lie 5.7 Å apart, and with the spins reversed in every other period across those it would be no altermagnet. With no atom moved, that order came out no higher than it.", "The splittings leave out spin–orbit coupling, and are between each band and the same band of the other spin at its k-point. The largest splitting found in the top 1 eV of the filled states is 0.056 eV, between −0.45 and −0.40 eV from the valence top, at a point near k = (0.25, 0.5, 0.12). Bands are paired in order of energy, which understates a splitting where they cross. Here k is in the reciprocal axes of the conventional cell.", "The remaining notes are on the crystal's structure and ground state.", "In its magnetic order, a distortion shifts atoms by up to 0.04 Å, which is averaged out in the structure that is given."]}, "run_times": {"this_property": ["r²SCAN+U single point, 2 runs (spin-polarised): 16 s (28 atoms, 36 k-points) and 43 s (56 atoms, 18 k-points) on 16 vCPUs (AMD EPYC)."]}}